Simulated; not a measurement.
{"formula": "Ta2O5", "space_group": "C2/m", "property": "elastic stiffness", "method": {"name": "r²SCAN, from the stresses under strains of about 1% with the atoms relaxed, at 0 K", "program": "dft", "known_error": "In our tests of r²SCAN on semiconductors and insulators without moments, the bulk modulus was typically 6% from the measured one (167 crystals), and the shear modulus 4%, mostly too high (57)."}, "notes": ["The constants are the independent ones, in Voigt's notation, with x along a and y in the plane of a and b.", "The first three moduli are a polycrystal's, as Hill's means of Reuss's and Voigt's bounds, and they give the sound speeds and the Debye temperature. The hydrostatic bulk modulus is a single crystal's, in the limit of zero pressure. The minimum conductivity is Cahill's estimate of what vibrations alone would carry in the same solid fully disordered, at high temperature, and isn't the crystal's.", "An elastically stable crystal can still have unstable vibrations.", "The values leave out spin–orbit coupling.", "The remaining notes are on the crystal's structure and ground state.", "The gap in r²SCAN is typically 20 to 30% too narrow, by our tests."], "caution": "Some of these results are doubtful; see the notes after them.", "values": {"bulk_modulus_GPa": 215, "shear_modulus_GPa": 63.6, "young_modulus_GPa": 174, "poisson_ratio": 0.37, "elastically_stable": true, "elastic_constants_GPa": {"C11": 365, "C12": 195, "C13": 127, "C22": 373, "C23": 93.7, "C33": 378, "C44": 65.4, "C55": 61.9, "C66": 21.0, "C15": -5.2, "C25": -5.1, "C35": 17.0, "C46": 1.4}, "density_g_per_cm3": 7.59, "hydrostatic_bulk_modulus_GPa": 214, "bulk_modulus_bounds_GPa": [214, 216], "shear_modulus_bounds_GPa": [50.9, 76.4], "universal_anisotropy_index": 2.5, "bulk_over_shear_modulus": 3.39, "young_moduli_along_x_y_z_GPa": [246, 267, 325], "linear_compressibilities_along_x_y_z_per_TPa": [1.26, 1.56, 1.85], "longitudinal_sound_speed_km_per_s": 6.29, "transverse_sound_speed_km_per_s": 2.9, "mean_sound_speed_km_per_s": 3.26, "debye_temperature_K": 405, "minimum_lattice_thermal_conductivity_W_per_m_K": 1.2}, "measured": ["Measured on Ta2O5 (phase not stated): Poisson's ratio 0.23 (deposited film).", "Measured on Ta2O5 (phase not stated): Poisson's ratio 0.29 (film).", "Measured on Ta2O5 (phase not stated): Young's modulus 116 GPa (film, ion-beam sputtered, 150 nm on fused silica, nanoindentation continuous stiffness).", "Measured on Ta2O5 (amorphous): Young's modulus 140 GPa (500 nm thick deposited film, nanoindentation).", "Measured on Ta2O5 (rhombic): density 8.2 g/cm³.", "Measured on Ta2O5 (phase not stated): density 8.2 g/cm³ (printed as specific gravity).", "Measured on Ta2O5 (phase not stated): longitudinal speed of sound 4.8 km/s (textured polycrystalline sputtered film).", "Measured on Ta2O5 (phase not stated): shear modulus 58 GPa (effective C44 of textured sputtered film, surface acoustic waves).", "Measured on Ta2O5 (phase not stated): transverse speed of sound 2.6 km/s (textured sputtered film, surface acoustic waves).", "Measured on Ta2O5 (phase not stated): transverse speed of sound 2.6 km/s (textured polycrystalline sputtered film)."], "structure": {"cell": {"a": 12.996, "b": 3.836, "c": 3.879, "beta": 90.36}, "sites": [["Ta", "4i", 0.1459, 0, 0.0296], ["O", "2a", 0, 0, 0], ["O", "4i", 0.1491, 0, 0.5081], ["O", "4i", 0.3148, 0, 0.9983]], "relaxed_in": "r²SCAN", "starting_structure": "a calculated one from the Open Quantum Materials Database"}, "ground_state": {"method": "r²SCAN", "program": "dft", "energy_above_hull_meV_per_atom": 14, "magnetic_order": "none"}, "notes_on_the_results": {"notes": ["The crystal is so anisotropic that its polycrystal's shear modulus, and what follows from that, is only a rough guide.", "The remaining notes are on the crystal's structure and ground state.", "The crystal lies 14 meV per atom above another structure of this formula, one built by analogy with a form of Nb₂O₅, in space group C2/c."]}, "run_times": {"this_property": ["r²SCAN relaxation in a fixed cell for the elastic constants, 6 runs (7 atoms, 216 k-points): from 5 s (6 steps) to 9 s (5 steps) on 16 vCPUs (AMD EPYC), summing to 44 s.", "r²SCAN relaxation in a fixed cell for the elastic constants, 3 runs (7 atoms, 216 k-points): from 11 s (5 steps) to 12 s (6 steps) on 4 vCPUs (AMD EPYC), summing to 34 s.", "Together these used 14 vCPU-minutes."]}}